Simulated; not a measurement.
{"formula": "HoSe", "space_group": "Fm-3m", "property": "relaxed structure and formation energy", "method": {"name": "r²SCAN", "program": "our DFT code", "known_error": "On compounds of trivalent lanthanides with 4f in the core in our tests, it missed measured volumes by 1.5% and five formation enthalpies by 0.1 eV per atom on average. Its competing phases and elements may have used any of our builds. Put on one zero, their energies agreed within 0.13 meV per atom in nine of ten, but about one magnetic run in fifty ended in another state."}, "notes": ["A learned potential took the relaxation's first steps, and DFT finished it. No distortion of lower symmetry was looked for, except any that an order of spins or orbitals brings, so the crystal may be unstable against one.", "The hull is built from a list of measured and predicted phases of these elements, in the same method. Most of those were relaxed by a learned potential and then loosely by DFT, which in a few left the potential's cell as it was.", "The states at the Fermi level are averaged over about 0.1 eV.", "A real form can lie above another if it is made at high pressure or temperature. DFT can also misrank two forms, as r²SCAN puts rutile above anatase, and hcp Co above bcc.", "Ho is calculated as trivalent, with its 4f electrons held in the core, so their moment and levels are left out. Its PAW file is pslibrary's, regenerated with an added f projector that was set by agreement with VASP."], "values": {"formation_energy_eV_per_atom": -1.977, "energy_above_hull_meV_per_atom": 7, "band_gap_eV": 0.0, "states_at_fermi_level_per_eV_per_atom": 0.46, "unenhanced_sommerfeld_coefficient_mJ_per_K2_per_mol_of_atoms": 1.1, "density_g_per_cm3": 8.74, "volume_Å3_per_atom": 23.16, "magnetic_order_without_4f_moments": "none", "dimensions_of_bonding": 3, "is_polar": false, "nearest_neighbours_Å": {"Ho–Se": 2.85}, "neighbours": {"Ho": "6 Se at 2.85 Å [HoSe₆ octahedron]", "Se": "6 Ho at 2.85 Å"}, "lowest_mixture_of_other_formulas": [{"formula": "Ho5Se6", "space_group": "C2/m", "share_of_atoms": 0.688, "formation_energy_eV_per_atom": -2.126, "structure_is_from": "Alexandria"}, {"formula": "Ho3Se2", "space_group": "R-3m", "share_of_atoms": 0.312, "formation_energy_eV_per_atom": -1.587, "structure_is_from": "Alexandria"}], "energy_above_that_mixture_meV_per_atom": -19}, "measured": ["Measured at an unlisted temperature: a = 5.666 Å (Rare Earths in Modern Science and Technology 3, 455, 1982; COD 1538304). The relaxed volume is 1.9% larger.", "Measured: volume 22.74 Å³/atom (diffraction).", "Measured: volume 22.91 Å³/atom (diffraction)."], "structure": {"cell": {"a": 5.701}, "sites": [["Ho", "4a", 0, 0, 0], ["Se", "4b", 0.5, 0.5, 0.5]], "relaxed_in": "r²SCAN", "before_relaxation": {"source": "a measured one from the Crystallography Open Database", "space_group": "Fm-3m", "cell": {"a": 5.666}, "sites": [["Ho", "4a", 0, 0, 0], ["Se", "4b", 0.5, 0.5, 0.5]]}}, "notes_on_the_results": {"notes": ["Through its 6 Se, Ho shares edges with 12 Ho, and corners with 6 Ho (Ho–Se–Ho 180°).", "The formation energy is relative to hcp Ho (with weak ferromagnetic 5d moments in r²SCAN; another order or stacking of that metal may lie slightly lower) and trigonal Se.", "The crystal lies 7 meV per atom above another structure of this formula, one from OQMD in space group P6_3/mmc. That structure has a formation energy of −1.984 eV per atom and 23.3 Å³ per atom, and is listed with 8 atoms in its primitive cell. On its own mesh of k-points, that structure's gap is zero in r²SCAN.", "The relaxed crystal is itself among the listed phases, one from the Materials Project, and the Materials Project or the COD lists a sample in its space group.", "Formation energies here have false steps from one lanthanide to the next. The energy above the hull mostly cancels these steps. These calculations overstate the lanthanides' contraction.", "No lower state came from starting with parallel spins.", "In r²SCAN the crystal came out without moments, but a metal with much Ho can have a lower state with weak 5d moments, as the element has. Its formation energy, and any height above the hull, would then be slightly too high."]}, "run_times": {"relaxation_and_ground_state": ["Our DFT code, r²SCAN single point, 4 runs (2 atoms): from 6 s (6×6×6 k-mesh, spin-polarised) to 7 s (11×11×11 k-mesh, spin-polarised, light settings) on 4 vCPUs (AMD EPYC), summing to 26 s.", "Our DFT code, r²SCAN relaxation, 2 runs (2 atoms): 9 s (2,000 k-points, 5 steps) and 11 s (17×17×17 k-mesh, 2 steps) on 4 vCPUs (AMD EPYC).", "Our DFT code, r²SCAN single point with band energies (2 atoms, 1,024 k-points, bands at 145 k-points): 8 s on 4 vCPUs (AMD EPYC).", "Together these used 3.6 vCPU-minutes."]}}